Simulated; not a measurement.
{"formula": "LiH", "space_group": "Fm-3m", "property": "point defect", "of": {"defect": "Zn on Li's site"}, "method": {"name": "HSE06 supercell at one k-point, with the atoms held where r²SCAN left them after a search in PBEsol, and corrected for its size", "program": "VASP 6.6.1, with our DFT code for the band gap and the permittivities, and pydefect 0.10.1 for the correction"}, "notes": ["Charges from +1 to −1 were calculated, in a supercell of 96 atoms whose images lie 9.8 Å apart. There, at one mean-value k-point, away from Γ, VASP relaxed ten defect structures with PBEsol, and then, with r²SCAN, the best at each charge that the defect held. A relaxation stops, often at its first step in the second functional, once it is predicted to gain under 4 meV more in the first or 8 meV in the second, and that gain is counted. One that runs out of steps may have up to 50 meV left. The size correction (after Kumagai and Oba) uses a static permittivity of 13.4.", "Only the nearest neighbours are listed, so longer bonds may be left out.", "The remaining notes are on the crystal's structure and ground state.", "The gap in r²SCAN is typically 20 to 30% too narrow, by our tests."], "caution": "Some of these results are doubtful; see the notes after them.", "structure": {"cell": {"a": 4.005}, "sites": [["Li", "4a", 0, 0, 0], ["H", "4b", 0.5, 0.5, 0.5]], "relaxed_in": "r²SCAN", "starting_structure": "a measured one, of the deuterated compound, from the Crystallography Open Database"}, "values": {"host_band_gap_eV": 3.97, "stable_charges": [1, -1], "further_charges_may_be_stable": true, "transition_levels": [{"charges": "+1/-1", "above_valence_band_eV": 3.89, "below_conduction_band_eV": 0.08}]}, "ground_state": {"method": "r²SCAN", "program": "our DFT code", "energy_above_hull_meV_per_atom": 0, "magnetic_order": "none"}, "notes_on_the_results": {"notes": ["VASP then ran HSE06 on two of the defect's structures and on the perfect cell, with the atoms held. Those are the states that were stable in r²SCAN or might become so, and the hybrid hasn't tested any other charge. The valence-band top is the perfect cell's highest level, moved by r²SCAN's step from its k-point to the true top, and the gap of 4.0 eV is HSE06's by our DFT code.", "As the Fermi level rises through the gap, the defect's charge goes from +1 to −1. (+1/−1) lies 3.89 eV above the valence-band top and 0.08 eV below the conduction-band bottom. It takes more than one electron at once, but there the charge 0 lies 0.06 eV higher by a hydrogen-like estimate, so near that a negative U isn't shown.", "Counting from the valence-band top, the study from r²SCAN's energies, in the same gap, has (+1/−1) at 3.93 eV.", "At a charge of +1, it has 6 H at 1.86 Å, where Li had 6 H at 2.00 Å. At a charge of −1, it has 5 H at 1.94 to 2.21 Å, where Li had 6 H at 2.00 Å (of which 1 H is now 2.57 Å away).", "The level (+1/−1) lies so near the conduction-band bottom that the charge −1 may not be stable. HSE06 often makes so wide a gap too narrow, by a few tenths of an eV or, in the widest, by over 2 eV, so levels may lie further from one edge or both than is given, and one just inside the true gap may be missed.", "The remaining notes are on the crystal's structure and ground state.", "Its volume ends 5% smaller than in the measured structure from which it began, which is beyond the usual error."], "on_the_method": {"known_error": "Twenty donors' levels were 0.13 eV from measured ones on average, but the eight deeper than 0.1 eV were 0.3 off and the worst 1.2."}}, "run_times": {"this_property": ["Our DFT code, r²SCAN single point (2 atoms, 8×8×8 k-mesh): 3 s on 4 vCPUs (Intel Xeon).", "Our DFT code, HSE06 single point with band energies (2 atoms, 7×7×7 k-mesh, bands at 1 k-point): 3 s on 16 vCPUs (Intel Xeon).", "Our DFT code, r²SCAN single point with band energies (2 atoms, 10×10×10 k-mesh, bands at 4 k-points): 3 s on 4 vCPUs (Intel Xeon).", "Our DFT code, r²SCAN DFPT Γ-point phonons, permittivity and Born charges with their ground state (2 atoms, 8×8×8 k-mesh, 12×12×12 k-mesh for the density and further k-points of its own for the field's response): 8 s on 4 vCPUs (Intel Xeon).", "pydefect, finite-size charge corrections, 12 runs: 2 to 3 s each on 4 vCPUs (Intel Xeon), summing to 25 s.", "Its runs, timed or not, include those on the perfect crystal, and the semilocal search for the defect's structures."]}}